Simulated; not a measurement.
{"formula": "SrLa2Ru", "space_group": "R-3m", "property": "electric field gradients and quadrupole couplings", "method": {"name": "r²SCAN", "program": "dft", "known_error": "In our tests on 74 crystals, 83 quadrupole couplings of various elements lay typically 10% from the measured ones, and within 25% four times in five, though small ones can be far off."}, "notes": ["The gradients are for atoms at rest. Vzz is the tensor's principal value of largest size. A coupling is the size of eQVzz/h, for the isotope's tabulated quadrupole moment Q (Stone, IAEA, INDC(NDS)-0833, 2021)."], "caution": "Some of these results are doubtful; see the notes after them.", "values": {"sites": {"Sr": {"Vzz_1e21_V_per_m2": 0.98, "asymmetry": 0.0, "isotope": "87Sr", "quadrupole_coupling_size_MHz": 7.23, "highest_NQR_line_MHz": 1.2}, "La": {"Vzz_1e21_V_per_m2": 3.67, "asymmetry": 0.0, "Vzz_axis": "along c", "isotope": "139La", "quadrupole_coupling_size_MHz": 18.3, "highest_NQR_line_MHz": 3.92}, "Ru": {"Vzz_1e21_V_per_m2": -2.58, "asymmetry": 0.0, "isotope": "101Ru", "quadrupole_coupling_size_MHz": 28.7, "highest_NQR_line_MHz": 8.61}}}, "structure": {"cell": {"a": 4.194, "c": 30.366}, "sites": [["Sr", "3a", 0, 0, 0], ["La", "6c", 0, 0, 0.2153], ["Ru", "3b", 0, 0, 0.5]], "relaxed_in": "r²SCAN", "starting_structure": "a calculated one from the Alexandria database"}, "ground_state": {"method": "r²SCAN", "program": "dft", "energy_above_hull_meV_per_atom": 76, "magnetic_order": "none"}, "notes_on_the_results": {"notes": ["At Sr and Ru, a coarser mesh of k-points may change the gradient by up to a quarter, or by 0.04 × 10²¹ V/m² where it is small."]}, "run_times": {"this_property": ["r²SCAN single point with electric field gradients, 2 runs (4 atoms): 13 s (3,267 k-points) and 41 s (7,744 k-points) on 16 vCPUs (Intel Xeon)."]}}